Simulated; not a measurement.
{"formula": "Y4ZrP5", "space_group": "I4/mmm", "property": "optical response and colour of a metal", "method": {"name": "r²SCAN", "program": "dft", "known_error": "In our tests on 21 metals, its reflectance near 633 nm missed the measured one by 4 percentage points in the median, but by 19 to 28 in copper, TiN and AuAl₂, and in an earlier test by 38 in VN."}, "notes": ["The spectrum is that of independent particles, without local fields or spin–orbit coupling. The free electrons' damping isn't calculated, but taken as 0.1 eV. The transitions between bands are smeared by 0.1 eV, and their lifetimes, which would smooth peaks and dips, are left out.", "A reflectance is a flat surface's at normal incidence, and the colour is that of its mirror reflection in daylight. They and ε are means over polarisations. The film is free-standing and has that mean ε, and the sunlight is AM1.5G. The sphere is far smaller than the wavelength, and a value for a range is a mean over photon energy.", "The lowest plasmon is taken as the first energy at which ε₁ rises through zero with an ε₂ under 2, or under 5 if that zero is sharp. The strongest peak of energy loss can lie far higher. Over 8 eV ε₁ often grazes zero, so the plasmon can be many eV wide, and another zero could have counted. Its energy hasn't been tested against measurement."], "structure": {"cell": {"a": 3.958, "c": 27.935}, "sites": [["Y", "4e", 0, 0, 0.199], ["Y", "4e", 0, 0, 0.4013], ["Zr", "2a", 0, 0, 0], ["P", "2b", 0, 0, 0.5], ["P", "4e", 0, 0, 0.0958], ["P", "4e", 0, 0, 0.3007]], "relaxed_in": "r²SCAN", "starting_structure": "a calculated one from the Alexandria database"}, "values": {"unscreened_plasma_energy_of_free_electrons_eV": 3.25, "least_unscreened_plasma_energy_over_polarisations_eV": 2.56, "polarisation_of_plasmon_and_onset": "across c", "lowest_plasmon_eV": 16.83, "interband_onset_eV": null, "reflectance_percent": {"450 nm": 35, "550 nm": 37, "633 nm": 38, "650 nm": 37}, "permittivity_at_633_nm": {"ε1": 8.1, "ε2": 11}, "interband_ε2": {"0.5 eV": 11, "0.75 eV": 3.9, "1 eV": 3.5, "1.25 eV": 7.5, "1.5 eV": 9.0, "2 eV": 11, "3 eV": 9.7, "5 eV": 8.2}, "colour_CIELAB": {"L*": 67, "a*": 1, "b*": 2, "C*": 2}, "sunlight_absorbed_by_an_opaque_piece_percent": 61, "daylight_through_a_10_nm_film_percent": 39, "width_of_hyperbolic_range_eV": 0.0, "absorption_of_a_small_sphere_in_water_um2_per_um3": {"400 to 700 nm": 13, "700 to 1350 nm": 6.1}, "mean_interband_ε2_from_800_to_2500_nm": 6.1}, "ground_state": {"method": "r²SCAN", "program": "dft", "energy_above_hull_meV_per_atom": 26, "magnetic_order": "none"}, "notes_on_the_results": {"notes": ["The free electrons' plasma energy is 3.25 eV (3.5 across c and 2.6 along c). The plasmon is given for light polarised across c, where the crystal conducts best. That polarisation's ε₁ first rises through zero at 0.88 eV, but with an ε₂ of 4.0 that is too damped to count as a plasmon. With such a loss a zero counts only if its width is under a fifth of its energy, and this one's width is 0.18 eV, which depends on the assumed damping. The lowest zero that is sharp, or has little loss, is the plasmon at 16.83 eV.", "Up to 8 eV, the mean ε₂ of the transitions between bands has a local peak of 11 at 2.0 eV. For light polarised across c, the ε₂ of the transitions between bands is already over 1 at 0.3 eV, the lowest energy that is looked at, so no onset is given. But it falls under 1 higher up. Counting only energies below 5 eV, it stays there longest from 0.35 eV, and that stretch ends at 0.56 eV. A clear window, in which it stays under 1 just above the plasmon, is looked for only where the plasmon lies under 5 eV.", "Between 0.5 and 5 eV, a small sphere of it in water absorbs with its most prominent peak at 0.82 eV, where its cross-section for each volume is 17 μm² per μm³ and ε is −2.8 + 4.3i for the polarisation that absorbs most. By 5 eV that cross-section has risen further, to 46. The sphere's plasmon needs ε₁ near −3.5 and a small ε₂.", "From 6.37 eV to 6.63 eV, ε₁ is negative for one polarisation and positive for another, and that is the widest of several such stretches. But to count as hyperbolic it has to be larger in size than ε₂ in both, and no such range is 0.05 eV wide. Within that stretch it comes nearest at 6.55 eV, where ε is −0.28 + 7.9i across c and 0.29 + 8.3i along c."]}, "run_times": {"this_property": ["r²SCAN single point with independent-particle optics (10 atoms, 256 k-points, 128-point k-mesh for the optics, 131 bands, k·p interpolation between the k-points): 84 s on 4 vCPUs (AMD EPYC)."]}}